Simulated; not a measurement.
{"material": "Im-3m Nb(110) on Fd-3m YNi₂(110)", "family": "joints between two conductors", "design": {"substrate": "YNi2", "film": "Nb", "fit": 1}, "method": "One abrupt interface between two stoichiometric slabs in vacuum, at 0 K, with the film strained to the substrate. Each crystal was relaxed beforehand in r²SCAN+rVV10 in VASP. The learned potential PET-MAD ranked its faces and endings, and with D3 chose the arrangement, and but for a ferromagnet set the film's thinning and inner displacements and each slab's far face, which DFT holds as they are. r²SCAN+rVV10 in our DFT code (PAW, 480 eV, dipole correction) relaxed up to 6 Å on each side of the interface, and the same atoms of each slab alone, for up to three pairs of endings. The values are those of the pair with the highest work of separation less what its two cuts cost in the potential.", "check_against_measurements": {"summary": "The works were compared with published values for 30 pairs. The 6 pairs of solid elements, whose values rest on estimated surface energies, were 0.27 J/m² off (root mean square), but the 24 of a metal on a carbide, nitride or boride, mostly measured as liquid drops and then raised by 28% (the median by which the solid metals' calculated surface energies exceed their liquids' measured surface tensions), were 1.3 J/m² too high on average, and their differences hardly beat predicting none (1.15 against 1.26 J/m²). The work functions of 41 faces, nearly all of elements, were 0.31 eV off, and 0.11 eV too low on average. Works between other compounds, and the distance, are unchecked. About a fifth of the library was added after this comparison: most of its magnets, ordered alloys and semimetals, every crystal of over 24 atoms, and those with Pr, Nd or a noble gas.", "properties": {"work of separation": {"bar": "missed, with an error in a change of 1.18 J/m², against a bar of 0.45 and 1.44 for predicting no change", "least_change_taken_as_resolved": "1.45 J/m²"}, "contact potential": {"bar": "missed, with an error in a change of 0.41 eV, against a bar of 0.30 and 0.82 for predicting no change", "least_change_taken_as_resolved": "0.45 eV"}}}, "known_limit": "Where a line on other endings gives only their values, their warnings weren't printed. Such an ending may have a field, charge in its bands, next to no gap or rearranged atoms, as about half of those in a test of junctions did.", "warnings": ["Nothing tests whether the two crystals would react, or whether this interface could be grown. Other faces, endings or oxygen contents can give very different values."], "substrate": {"formula": "YNi2", "space_group": "Fd-3m", "lattice_lengths_A": [7.101, 7.101, 7.101], "face": "(110)", "cells_in_the_ending": 1, "outer_planes_before_relaxing": "Ni₂, Y₂Ni₂ at 1.3 Å, Ni₂ at 2.5 Å", "bare_work_function_eV": 4.06}, "film": {"formula": "Nb", "space_group": "Im-3m", "lattice_lengths_A": [3.294, 3.294, 3.294], "face": "(110)", "cells_in_the_ending": 1, "outer_planes_before_relaxing": "Nb, Nb at 2.3 Å", "bare_work_function_eV": 4.66}, "fit": "9 cells of Nb(110) on 2 of YNi₂(110), with [1-1-1] along [1-1-2], in 71.3 Å² and 105 atoms; the film is strained by +1.6% and +1.6% in the plane and −2.5% along its normal", "values": {"work_of_separation_J_per_m2": 3.9, "shortest_distance_across_A": 2.32, "contact_potential_eV": 0.6}, "standard_errors": {}, "definitions": {"work_of_separation_J_per_m2": "The energy to part the interface into two relaxed slabs, with the film still strained.", "shortest_distance_across_A": "The shortest distance between an atom of the substrate and one of the film.", "contact_potential_eV": "The film's work function less the substrate's, on the bare faces that join."}, "search": ["the learned potential PET-MAD, with D3's dispersion, relaxed 30 placings of 3 pairs of endings, and has a work of separation of 3.99 J/m² for this one", "YNi₂ ends, before relaxing and in one cell of its face, in Ni₂, Y₂Ni₂ at 1.3 Å, Ni₂ at 2.5 Å"], "other_endings": ["in the same DFT with YNi₂ ending in Ni, Y₂Ni₂ at 1.3 Å, Ni₂ at 2.5 Å, which ranks 0.53 J/m² behind: contact potential +0.89 eV and work of separation 3.34 J/m²", "in the same DFT with YNi₂ ending in Y₂Ni₂, Ni₂ at 1.3 Å, Y₂Ni₂ at 2.5 Å, which ranks 0.96 J/m² behind: contact potential +1.45 eV and work of separation 2.93 J/m²"], "bonding": "shortest distance across 2.32 Å (Nb–Ni, the film's atom first); contacts within 1.17 times their covalent radii and 0.7 Å of both atoms' shortest: Nb–Ni 23.8 per nm² at 2.32–3.33 Å, Nb–Y 5.6 per nm² at 3.03–3.18 Å", "structure": {"cell_A": [[5.021, 7.101, 0.0], [-5.021, 7.101, 0.0], [0.0, 0.0, 35.84]], "symbols": "Y Y Ni Ni Ni Ni Y Y Ni Ni Ni Ni Y Y Ni Ni Ni Ni Y Y Ni Ni Ni Ni Y Y Ni Ni Ni Ni Y Y Ni Ni Ni Ni Y Y Ni Ni Ni Ni Y Y Ni Ni Ni Ni Y Y Ni Ni Ni Ni Y Y Ni Ni Ni Ni Nb Nb Nb Nb Nb Nb Nb Nb Nb Nb Nb Nb Nb Nb Nb Nb Nb Nb Nb Nb Nb Nb Nb Nb Nb Nb Nb Nb Nb Nb Nb Nb Nb Nb Nb Nb Nb Nb Nb Nb Nb Nb Nb Nb Nb", "substrate_atoms": 60, "positions_from_the_learned_potential_A": [[0.01, 2.0, 6.91], [-2.5, 6.88, 6.92], [-1.26, 11.53, 7.32], [1.25, 4.44, 7.32], [-2.51, 9.66, 8.2], [-0.0, 6.32, 8.2], [2.51, 5.34, 9.59], [0.0, 3.53, 9.59], [-3.77, 7.99, 9.44], [-1.26, 7.99, 9.44], [0.0, 6.24, 10.77], [-2.51, 9.74, 10.77], [-0.0, 1.78, 12.02], [2.51, 7.1, 12.02], [-1.26, 11.54, 12.02], [1.26, 4.44, 12.02], [-2.51, 9.76, 13.24], [-0.01, 6.23, 13.25], [2.5, 5.31, 14.48], [0.01, 3.54, 14.52], [-3.75, 7.98, 14.5], [-1.25, 8.01, 14.52], [-0.06, 6.26, 15.69], [-2.5, 9.76, 15.71], [0.11, 1.76, 17.06], [-2.43, 6.91, 17.29], [-1.27, 11.58, 16.98], [1.22, 4.5, 16.9], [-2.62, 10.03, 18.1], [0.22, 6.27, 18.06], [0.01, 9.1, 6.91], [2.52, 6.88, 6.92], [-1.26, 4.43, 7.32], [1.25, 11.54, 7.32], [2.51, 9.66, 8.2], [-0.0, 13.42, 8.2], [-2.51, 5.34, 9.59], [0.0, 10.63, 9.59], [1.25, 7.99, 9.44], [3.77, 7.99, 9.44], [0.0, 13.34, 10.77], [2.51, 9.74, 10.77], [-0.0, 8.88, 12.02], [-2.51, 7.1, 12.02], [-1.26, 4.44, 12.02], [1.26, 11.54, 12.02], [2.52, 9.76, 13.25], [0.01, 13.31, 13.24], [-2.5, 5.33, 14.61], [0.01, 10.66, 14.54], [1.25, 8.01, 14.49], [3.78, 7.99, 14.49], [0.04, 13.31, 15.71], [2.52, 9.77, 15.7], [-0.04, 9.07, 17.18], [2.5, 7.04, 16.99], [-1.21, 4.41, 17.23], [1.27, 11.51, 17.22], [2.69, 9.5, 18.03], [-0.12, 13.34, 18.07], [1.87, 5.22, 28.93], [1.31, 6.8, 26.75], [1.86, 5.22, 24.45], [1.35, 6.76, 22.15], [1.97, 5.11, 19.71], [3.54, 7.58, 28.93], [2.98, 9.16, 26.75], [3.53, 7.59, 24.45], [2.95, 9.2, 22.17], [3.57, 7.72, 19.91], [0.75, 8.37, 28.93], [0.19, 9.95, 26.75], [0.74, 8.38, 24.45], [0.21, 9.94, 22.16], [0.86, 8.21, 19.97], [0.19, 2.85, 28.93], [-0.37, 4.43, 26.75], [0.19, 2.85, 24.45], [-0.35, 4.42, 22.15], [0.13, 3.04, 19.85], [2.42, 10.74, 28.93], [-3.16, 5.22, 26.75], [2.42, 10.74, 24.45], [-3.21, 5.21, 22.21], [2.25, 10.88, 19.86], [-0.37, 11.53, 28.93], [4.09, 6.01, 26.75], [-0.37, 11.53, 24.45], [4.08, 5.99, 22.14], [-0.41, 11.45, 19.7], [-0.92, 6.0, 28.93], [-1.48, 7.59, 26.75], [-0.93, 6.01, 24.45], [-1.48, 7.57, 22.27], [-1.01, 5.97, 20.06], [-3.71, 6.79, 28.93], [0.75, 1.27, 26.75], [-3.72, 6.8, 24.45], [0.7, 1.34, 22.2], [-3.82, 6.88, 20.08], [-2.04, 9.16, 28.93], [2.42, 3.64, 26.75], [-2.04, 9.17, 24.45], [2.44, 3.66, 22.14], [-1.97, 9.01, 20.09]], "relaxed_positions_A": [[0.01, 2.0, 6.91], [-2.5, 6.88, 6.92], [-1.26, 11.53, 7.32], [1.25, 4.44, 7.32], [-2.51, 9.66, 8.2], [-0.0, 6.32, 8.2], [2.51, 5.34, 9.59], [0.0, 3.53, 9.59], [-3.77, 7.99, 9.44], [-1.26, 7.99, 9.44], [0.0, 6.24, 10.77], [-2.51, 9.74, 10.77], [0.0, 1.78, 12.02], [2.51, 7.1, 12.02], [-1.26, 11.54, 12.02], [1.26, 4.44, 12.02], [-2.51, 9.76, 13.25], [-0.01, 6.23, 13.25], [2.51, 5.31, 14.47], [-0.02, 3.54, 14.54], [-3.74, 7.99, 14.53], [-1.25, 8.01, 14.54], [-0.03, 6.25, 15.7], [-2.51, 9.76, 15.72], [0.13, 1.79, 17.12], [-2.43, 6.92, 17.3], [-1.25, 11.58, 16.93], [1.23, 4.53, 16.93], [-2.57, 10.07, 18.11], [0.2, 6.32, 18.06], [0.01, 9.1, 6.91], [2.52, 6.88, 6.92], [-1.26, 4.43, 7.32], [1.25, 11.54, 7.32], [2.51, 9.66, 8.2], [-0.0, 13.42, 8.2], [-2.51, 5.34, 9.59], [0.0, 10.63, 9.59], [1.25, 7.99, 9.44], [3.77, 7.99, 9.44], [0.0, 13.34, 10.77], [2.51, 9.74, 10.77], [0.0, 8.88, 12.02], [-2.51, 7.1, 12.02], [-1.26, 4.44, 12.02], [1.26, 11.54, 12.02], [2.52, 9.77, 13.25], [0.02, 13.32, 13.25], [-2.49, 5.36, 14.61], [0.03, 10.66, 14.54], [1.26, 8.01, 14.51], [3.79, 7.99, 14.5], [0.05, 13.32, 15.71], [2.54, 9.78, 15.72], [-0.03, 9.09, 17.22], [2.51, 7.05, 16.99], [-1.18, 4.41, 17.27], [1.3, 11.5, 17.23], [2.7, 9.5, 18.05], [-0.13, 13.29, 18.06], [1.84, 5.18, 28.93], [1.28, 6.76, 26.75], [1.84, 5.18, 24.45], [1.3, 6.73, 22.19], [1.9, 5.08, 19.76], [3.51, 7.55, 28.93], [2.95, 9.13, 26.75], [3.51, 7.55, 24.45], [2.95, 9.14, 22.21], [3.51, 7.63, 19.95], [0.72, 8.33, 28.93], [0.16, 9.92, 26.75], [0.72, 8.34, 24.45], [0.18, 9.92, 22.22], [0.83, 8.22, 19.99], [0.17, 2.81, 28.93], [-0.39, 4.39, 26.75], [0.16, 2.82, 24.45], [-0.42, 4.38, 22.19], [0.12, 2.94, 19.96], [2.4, 10.7, 28.93], [-3.18, 5.18, 26.75], [2.39, 10.71, 24.45], [-3.23, 5.19, 22.23], [2.27, 10.84, 19.92], [-0.39, 11.49, 28.93], [4.07, 5.97, 26.75], [-0.4, 11.5, 24.45], [4.04, 5.96, 22.18], [-0.44, 11.42, 19.79], [-0.95, 5.97, 28.93], [-1.51, 7.55, 26.75], [-0.95, 5.97, 24.45], [-1.51, 7.53, 22.27], [-1.05, 5.96, 20.05], [-3.74, 6.76, 28.93], [0.72, 1.24, 26.75], [-3.74, 6.76, 24.45], [0.7, 1.29, 22.25], [-3.87, 6.81, 20.06], [-2.06, 9.12, 28.93], [2.4, 3.6, 26.75], [-2.07, 9.13, 24.45], [2.41, 3.61, 22.18], [-2.0, 8.99, 20.08]], "largest_force_eV_per_A": 0.077}, "run_times": ["structure search with the learned potential PET-MAD and D3 (105 atoms): 192 s on 16 vCPUs (AMD EPYC).", "r²SCAN+rVV10 relaxation of a slab in our DFT code, 7 runs (45 to 105 atoms): 31 to 222 s each on 16 vCPUs (AMD EPYC).", "r²SCAN+rVV10 single point of a slab in our DFT code, 7 runs (45 to 105 atoms): 42 to 259 s each on 16 vCPUs (AMD EPYC, Intel Xeon)."]}